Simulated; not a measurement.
{"formula": "SrMgF4", "space_group": "Cmc2_1", "property": "band gap", "method": {"name": "HSE06, without phonons or spin–orbit coupling, but for the values that name the coupling", "program": "dft", "known_error": "In our tests on 19 halides to which it gave over 6 eV, HSE06 was 2 eV narrower than the measured gap on average."}, "notes": ["HSE06's band edges were sought on its k-mesh, at points where the ground state's bands lie at or near their edges, and where its own levels pointed to a narrower gap. So a place that symmetry doesn't fix is usually taken from those bands, and is only rough.", "Coordinates of k are in the reciprocal axes of the conventional cell."], "structure": {"cell": {"a": 3.943, "b": 14.401, "c": 5.61}, "sites": [["Sr", "4a", 0, 0.1578, 0], ["Mg", "4a", 0, 0.4156, 0.0533], ["F", "4a", 0, 0.0844, 0.5745], ["F", "4a", 0, 0.2983, 0.2458], ["F", "4a", 0, 0.3383, 0.7685], ["F", "4a", 0, 0.4658, 0.3891]], "relaxed_in": "r²SCAN", "starting_structure": "a measured one from the Crystallography Open Database"}, "values": {"band_gap_eV": 9.12, "gap_type": "indirect, but nearly direct", "valence_top_at": "near k = (0.5, 0.46, 0.25)", "conduction_bottom_at": "Γ", "least_direct_gap_eV": 9.15, "least_direct_gap_at": "Γ", "band_gap_with_spin_orbit_eV": 9.12}, "ground_state": {"method": "r²SCAN", "program": "dft", "energy_above_hull_meV_per_atom": 18, "band_gap_eV": 7.75, "magnetic_order": "none"}, "notes_on_the_results": {"notes": ["Spin–orbit coupling doesn't change the gap in r²SCAN on this structure, and so is taken not to change HSE06's."]}, "run_times": {"this_property": ["HSE06 single point with band energies (12 atoms, 36 k-points, bands at 3 k-points): 33 s on 16 vCPUs (AMD EPYC).", "r²SCAN+SOC single point with band energies (12 atoms, 60 k-points, with a search for the band edges): 64 s on 16 vCPUs (AMD EPYC).", "Together these used 26 vCPU-minutes.", "Of these, the runs added for a study of the band edges with spin–orbit coupling used 17 vCPU-minutes."]}}